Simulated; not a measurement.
{"formula": "VCrPt2", "space_group": "Cmmm", "property": "Bader charges", "method": {"name": "r²SCAN, with Bader's analysis of the density", "program": "our DFT code", "known_error": "In our tests on over 100 crystals, our DFT code's and VASP's mean charges of an element differed by 0.01 e in the median, and by about 0.3 e at most, in perchlorates, where our DFT code's match a calculation with all the electrons."}, "notes": ["A Bader charge is not an oxidation state: in a salt it's usually smaller, and in an alloy it also counts how the atoms share the space.", "Our own script averages the atoms' charges, and gives any maximum of the density on a bond between two like atoms of a non-metal or metalloid to those atoms.", "Electrons between the atoms, as in an electride, count as an atom's unless the density has a maximum there.", "The values leave out spin–orbit coupling.", "The remaining notes are on the crystal's structure and ground state.", "r²SCAN puts the magnetic metals Cr, Fe and Co too low in energy beside many of their compounds, so one that has been made can seem unstable, most of all where that element is among its competing phases.", "r²SCAN can give a metal moments that are too large, or that the real one lacks, and can choose the wrong order."], "values": {"mean_charges_e": {"V": 1.13, "Cr": 0.93, "Pt": -1.03}, "mean_basin_volumes_Å3": {"V": 9.9, "Cr": 10.2, "Pt": 18.6}}, "structure": {"cell": {"a": 5.461, "b": 7.689, "c": 2.73}, "sites": [["V", "2a", 0, 0, 0], ["Cr", "2b", 0.5, 0, 0], ["Pt", "4f", 0.25, 0.25, 0.5]], "relaxed_in": "r²SCAN", "starting_structure": "a calculated one from the Alexandria database"}, "ground_state": {"method": "r²SCAN", "program": "our DFT code", "energy_above_hull_meV_per_atom": 52, "magnetic_order": "antiferromagnetic"}, "run_times": {"this_property": ["Our DFT code, r²SCAN single point with Bader charges (8 atoms, 9×9×9 k-mesh, spin-polarised): 74 s on 16 vCPUs (AMD EPYC)."]}}